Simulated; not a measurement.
{"formula": "Cs3Ac2NpTe6", "space_group": "C2/m", "property": "magnetic ground state among collinear orders", "method": {"name": "r²SCAN+rVV10", "program": "dft", "known_error": "On compounds of Ce, Yb and the actinides in our tests, it told rightly whether a magnet has a net moment or is an antiferromagnet in 29 of 41, and gave moments to 30 of 43 that have no magnetic order."}, "notes": ["The moments are spins alone, and a site's is that within a sphere whose radius is about 0.4 of its atom's shortest bond.", "The values with spin–orbit coupling rest on a further run, with no atom moved and the spins started along c. All the others leave it out. A small change in an actinide's spin doesn't show that the coupling matters little.", "A partly filled 5f shell has several states in r²SCAN, and a calculation can end in one that is up to 0.1 eV per atom above the lowest, with another gap and another ranking of the magnetic orders.", "The moments on neptunium are the spins alone, without the orbital moment, which opposes the spin and is usually as large or larger. The real moments on neptunium, and their order, may be quite different, or they may vanish.", "With moments on an open 5f shell, the gap in r²SCAN+rVV10 was typically one to two thirds of HSE06's in our tests, both without spin–orbit coupling, which may narrow them.", "With spin–orbit coupling a gap in r²SCAN+rVV10 is usually too narrow, so it needn't be nearer the real one than the gap without."], "caution": "Some of these results are doubtful; see the notes after them.", "structure": {"cell": {"a": 8.305, "b": 14.356, "c": 9.294, "beta": 107.25}, "sites": [["Cs", "2a", 0, 0, 0], ["Cs", "4g", 0, 0.3298, 0], ["Ac", "4h", 0, 0.1661, 0.5], ["Np", "2d", 0, 0.5, 0.5], ["Te", "4i", 0.2462, 0, 0.7026], ["Te", "8j", 0.228, 0.3395, 0.7011]], "relaxed_in": "r²SCAN+rVV10", "starting_structure": "a calculated one from the Alexandria database"}, "values": {"magnetic_order": "ferromagnetic", "kind_of_order_is_decided_in_this_method": false, "net_moment_μB_per_formula_unit": 4.0, "magnetisation_T": 0.088, "site_moments_μB": {"Np": 3.87}, "with_spin_orbit": {"sizes_of_spin_moments_μB": {"Np": 3.74}, "net_spin_moment_μB_per_formula_unit": 3.88}, "without_it_on_the_same_k_points": {"sizes_of_spin_moments_μB": {"Np": 3.87}, "net_spin_moment_μB_per_formula_unit": 4.0}, "list_of_orders": [{"order": "spins opposed in half of the Np–Np pairs at 8.29 Å and none at 9.29 Å", "energy_meV_per_magnetic_atom": -0.1}, {"order": "parallel spins", "energy_meV_per_magnetic_atom": 0}, {"order": "spins opposed in half of the Np–Np pairs at 8.29 Å and all at 9.29 Å", "energy_meV_per_magnetic_atom": 0.1}, {"order": "spins opposed in all of the Np–Np pairs at 8.29 Å and none at 9.29 Å", "energy_meV_per_magnetic_atom": 0.5}]}, "ground_state": {"method": "r²SCAN+rVV10", "program": "dft", "energy_above_hull_meV_per_atom": null}, "notes_on_the_results": {"notes": ["By their coarse meshes of k-points, the list's energies can be several meV off.", "The magnetic order is undecided, since the lowest states are too close to rank with confidence. One of them has opposed spins and no net moment, and the values are for another. The spins lie 8.3 Å or more apart and hardly couple, so they would be paramagnetic at all but the lowest temperatures.", "This is the lowest state found from six collinear starts. The list's distances and energies, per Np, are from rougher runs with fewer k-points, on the structure relaxed from parallel spins. The differences below zero are too small for those runs to tell, and the lowest had no final run. The gap depends on the order: in r²SCAN+rVV10 and on the same k-points, another state, with opposed spins and no net moment, has a gap that is 0.12 eV wider. The list leaves out further states, from +0.5 up.", "A run with spin–orbit coupling can settle in several states, so it was started both afresh and from the saved density of a run without the coupling. The start from the density gives the values with the coupling, since it ended 189 meV per Np atom below the fresh start, which had a gap of 0.80 eV. These starts can't rule out a still lower state. Each run that read the density was on the DFT code, and its time includes a repeat of the run that saved it."]}}